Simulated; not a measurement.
{"formula": "KMnCrSe3", "space_group": "P2_1/m", "property": "relaxed structure and formation energy", "method": {"name": "r²SCAN", "program": "dft", "known_error": "On compounds other than oxides and halides in our tests, it missed measured formation enthalpies by 0.06 eV per atom and volumes by 1.6% on average. Its competing phases and elements may have used any of our builds. Put on one zero, their energies agreed within 0.13 meV per atom in nine of ten, but about one magnetic run in fifty ended in another state."}, "notes": ["A learned potential took the relaxation's first steps, and DFT finished it. No distortion of lower symmetry was looked for, except any that an order of spins or orbitals brings, so the crystal may be unstable against one.", "The hull is built from a list of measured and predicted phases of these elements, in the same method. Most of those were relaxed by a learned potential and then loosely by DFT, which in a few left the potential's cell as it was.", "In our tests the cohesive energies of 22 transition metals missed by 0.4 eV per atom on average, and a compound carries its elements' errors in proportion.", "A label such as Se1 counts that element's sites, in the structure's order.", "Our list of phases has no other structure of this formula, so none was compared.", "Its gap is called direct or indirect in the zone of the magnetic cell, which is twice as large as the crystal's primitive cell and folds its bands.", "r²SCAN can choose the wrong magnetic order, or give one to a crystal that really has none."], "caution": "Some of these results are doubtful; see the notes after them.", "values": {"formation_energy_eV_per_atom": -1.074, "energy_above_hull_meV_per_atom": 21, "cohesive_energy_eV_per_atom": 3.6, "band_gap_eV": 1.17, "gap_is_direct": false, "least_direct_gap_eV": 1.19, "density_g_per_cm3": 4.3, "volume_Å3_per_atom": 24.66, "magnetic_order": "antiferromagnetic", "kind_of_order_is_decided_in_this_method": true, "net_moment_μB_per_formula_unit": 0.0, "dimensions_of_bonding": 3, "is_polar": false, "nearest_neighbours_Å": {"Mn–Se": 2.42, "Cr–Se": 2.51, "K–Se": 3.29}, "neighbours": {"K": "7 Se at 3.29 to 3.55 Å", "Mn": "4 Se (1 at 2.42, 2 at 2.50 and 1 at 2.53 Å) and 2 Mn at 2.84 Å [MnSe₄ tetrahedron, angles 101 to 113°]", "Cr": "6 Se at 2.51 to 2.76 Å [CrSe₆ octahedron, uneven bonds, angles 83 to 98°]", "Se1": "1 Mn at 2.42 Å, 2 Cr at 2.62 Å and 3 K (1 at 3.36 and 2 at 3.39 Å)", "Se2": "3 Cr (1 at 2.51 and 2 at 2.56 Å) and 2 K at 3.29 Å", "Se3": "3 Mn (2 at 2.50 and 1 at 2.53 Å), 1 Cr at 2.76 Å and 2 K at 3.55 Å"}, "shortest_distances_of_other_pairs_Å": {"Mn–Cr": 3.2, "Cr–Cr": 3.72, "K–K": 3.88, "K–Mn": 3.88}, "lowest_mixture_of_other_formulas": [{"formula": "KCr3Se5", "space_group": "C2/m", "share_of_atoms": 0.5, "formation_energy_eV_per_atom": -0.996, "structure_is_by_analogy": true}, {"formula": "K2Mn3Se4", "space_group": "Ibam", "share_of_atoms": 0.5, "formation_energy_eV_per_atom": -1.195, "structure_is_by_analogy": true}], "energy_above_that_mixture_meV_per_atom": 21}, "structure": {"cell": {"a": 8.486, "b": 3.878, "c": 9.672, "beta": 111.62}, "sites": [["K", "2e", 0.2245, 0.25, 0.2435], ["Mn", "2e", 0.0794, 0.25, 0.6114], ["Cr", "2e", 0.6716, 0.25, 0.1411], ["Se", "2e", 0.1278, 0.25, 0.874], ["Se", "2e", 0.5281, 0.25, 0.8636], ["Se", "2e", 0.7685, 0.25, 0.4466]], "relaxed_in": "r²SCAN", "before_relaxation": {"source": "a calculated one from the Alexandria database", "space_group": "P2_1/m", "cell": {"a": 8.406, "b": 3.874, "c": 9.796, "beta": 113.49}, "sites": [["K", "2e", 0.2388, 0.25, 0.2553], ["Mn", "2e", 0.0913, 0.25, 0.6227], ["Cr", "2e", 0.6815, 0.25, 0.1511], ["Se", "2e", 0.1238, 0.25, 0.8761], ["Se", "2e", 0.5274, 0.25, 0.8704], ["Se", "2e", 0.7597, 0.25, 0.4403]]}}, "notes_on_the_results": {"notes": ["Through its 4 Se, Mn shares edges with 2 Mn and 2 Cr, and corners with 2 Mn (Mn–Se–Mn 101°) and 1 Cr. Through its 6 Se, Cr shares edges with 2 Mn and 4 Cr, and a corner with 1 Mn. That count leaves out K.", "The formation energy is relative to bcc K, antiferromagnetic δ-Mn (lower in r²SCAN than its usual form), antiferromagnetic bcc Cr and trigonal Se.", "Without a U, the gap in r²SCAN of a compound with moments on an open d shell can be several times too narrow."]}, "run_times": {"relaxation_and_ground_state": ["The learned potential PET-OMat, first guess at the structure, which DFT may not use (12 atoms): 9 s on 4 vCPUs (Intel Xeon).", "r²SCAN single point, 12 runs (12 atoms, spin-polarised): from 21 s (40 k-points, light settings) to 53 s (36 k-points) on 4 vCPUs (Intel Xeon), summing to 6.7 min.", "r²SCAN single point, 23 runs (spin-polarised): from 8 s (24 atoms, 20 k-points, light settings) to 36 s (24 atoms, 24 k-points, light settings) on 16 vCPUs (Intel Xeon), summing to 6.2 min.", "r²SCAN relaxation, 3 runs (spin-polarised): from 21 s (24 atoms, 16 k-points, 6 steps) to 23 s (12 atoms, 60 k-points, 5 steps) on 16 vCPUs, summing to 66 s.", "r²SCAN single point with band energies, 2 runs (24 atoms, 72 k-points, spin-polarised): 75 s (bands at 48 k-points) and 2.1 min (bands at 69 k-points) on 16 vCPUs (Intel Xeon).", "Together these used 3.3 vCPU-hours."]}}